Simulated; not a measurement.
{"material": "TiAl(101) on O-ended PtCoO₂(0001) (delafossite structure)", "family": "metal films on ceramics with which they would react", "design": {"metal": "TiAl(101)", "substrate": "PtCoO2(0001):O"}, "interface": "TiAl(101) on O-ended PtCoO₂(0001) (delafossite structure)", "metal_structure": "L1₀", "model": "A clean film on a clean face, at 0 K. It is strained to a common cell with at least six of its atoms to a layer, and never to a smaller one or a multiple of that, even where the two lattices match, so it usually meets the face at many different sites. The work of adhesion is the work to part them, or twice the metal's surface energy if that is less. The contact angle follows from it by the Young–Dupré equation.", "method": "r²SCAN+rVV10 with PAW at 450 eV, in the DFT code. The learned potential PET-MAD searched for the face's reconstruction and the film's placing, and DFT relaxed the lowest that it found, with the ceramic's lower half held and the film's outer layers rigid. There is no dipole correction. Each material's crystal and surface energy, and an insulator's band edges, were calculated once beforehand, and aren't among this design's timed runs.", "check_against_measurements": {"summary": "This method failed its check. On 45 pairs that would react, changes in the work of adhesion were 1.3 J/m² from those of liquid drops, mostly read at second hand, where 0.45 was allowed and predicting none gives 0.94. Under half of the large changes had the right sign. The drops' works were divided by 0.78, for temperature. A real drop lies on the products of its reaction, while this film lies on the unreacted crystal. The angle was not scored, and the height and any barrier are unchecked.", "properties": {}}, "warnings": ["This face's ending names its highest atoms, or an ionic crystal's highest cation, which needn't make up its whole outer plane.", "The film is perfectly ordered, and none of its elements is let gather at a face. Its contact angle is only formal."], "caution": "Some of these results are doubtful; see the notes after them.", "work_of_adhesion_J_per_m2": 4.09, "work_to_part_J_per_m2": 4.41, "work_to_part_before_sides_relax_J_per_m2": 6.27, "work_to_part_by_PET_MAD_J_per_m2": 3.8, "given_back_as_sides_relax_J_per_m2": {"film": 0.16, "ceramic": 1.7}, "contact_angle_degrees": 0, "metal_surface_energy_J_per_m2": 2.05, "ceramic_surface_energy_mean_of_both_faces_J_per_m2": 2.87, "first_layer_above_highest_ceramic_atom_angstrom": 1.18, "first_layer_to_nearest_ceramic_atom": {"Al–Pt": {"least_angstrom": 5.8, "mean_angstrom": 5.88, "film_atoms": 5, "film_atoms_near_the_least": 5, "near_means_within_angstrom": 0.35}, "Al–O": {"least_angstrom": 1.86, "mean_angstrom": 1.88, "film_atoms": 5, "film_atoms_near_the_least": 5, "near_means_within_angstrom": 0.35}, "Al–Co": {"least_angstrom": 2.88, "mean_angstrom": 3.02, "film_atoms": 5, "film_atoms_near_the_least": 5, "near_means_within_angstrom": 0.35}, "Ti–Pt": {"least_angstrom": 5.64, "mean_angstrom": 5.8, "film_atoms": 5, "film_atoms_near_the_least": 4, "near_means_within_angstrom": 0.35}, "Ti–O": {"least_angstrom": 1.9, "mean_angstrom": 2.0, "film_atoms": 5, "film_atoms_near_the_least": 5, "near_means_within_angstrom": 0.35}, "Ti–Co": {"least_angstrom": 2.71, "mean_angstrom": 2.96, "film_atoms": 5, "film_atoms_near_the_least": 4, "near_means_within_angstrom": 0.35}}, "in_the_top_angstrom_of_a_cell_of_the_bare_face": "1 O and 1 Co", "area_angstrom2": 68.4, "film_principal_strains": [0.0612, -0.0681], "angle_as_laid_between_film_shortest_in_plane_bond_and_face_shortest_repeat_degrees": 19.1, "k_mesh": [4, 3, 1], "crystals": ["PtCoO₂ is indexed in R-3m, with a = 2.811 Å, c = 17.763 Å, as DFT relaxed it. It started from the Materials Project's entry mp-19210, which PET-MAD relaxed first.", "TiAl is indexed in P4/mmm, with a = 2.806 Å, c = 4.057 Å, as DFT relaxed it. It started from the Materials Project's entry mp-1953, which PET-MAD relaxed first."], "structure_relaxed_by_PET_MAD": {"cell_angstrom": [[-1.406, 7.304, 0.0], [-8.434, -4.869, 0.0], [0.0, 0.0, 29.624]], "elements": ["Pt", "Pt", "Pt", "Pt", "Pt", "Pt", "Pt", "Pt", "Pt", "Pt", "O", "O", "O", "O", "O", "O", "O", "O", "O", "O", "Co", "Co", "Co", "Co", "Co", "Co", "Co", "Co", "Co", "Co", "O", "O", "O", "O", "O", "O", "O", "O", "O", "O", "Pt", "Pt", "Pt", "Pt", "Pt", "Pt", "Pt", "Pt", "Pt", "Pt", "O", "O", "O", "O", "O", "O", "O", "O", "O", "O", "Co", "Co", "Co", "Co", "Co", "Co", "Co", "Co", "Co", "Co", "O", "O", "O", "O", "O", "O", "O", "O", "O", "O", "Ti", "Ti", "Ti", "Ti", "Ti", "Al", "Al", "Al", "Al", "Al", "Ti", "Ti", "Ti", "Ti", "Ti", "Al", "Al", "Al", "Al", "Al", "Ti", "Ti", "Ti", "Ti", "Ti", "Al", "Al", "Al", "Al", "Al", "Ti", "Ti", "Ti", "Ti", "Ti", "Al", "Al", "Al", "Al", "Al"], "positions_angstrom": [[-5.621, -1.63, 5.5], [-7.026, 0.805, 5.5], [-4.215, 5.674, 5.5], [-4.215, 0.805, 5.5], [-5.621, 3.24, 5.5], [-1.404, 0.805, 5.5], [-2.809, 3.24, 5.5], [-8.432, 3.24, 5.5], [-8.432, -1.63, 5.5], [-1.404, 5.674, 5.5], [-5.622, -1.623, 7.541], [-7.028, 0.812, 7.541], [-2.811, -1.623, 7.541], [-4.216, 0.812, 7.541], [-5.622, 3.247, 7.541], [-1.405, 0.812, 7.541], [-2.811, 3.247, 7.541], [-7.028, -4.057, 7.541], [-8.433, -1.623, 7.541], [-1.405, 5.682, 7.541], [-7.028, -2.434, 8.509], [-8.433, 0.0, 8.509], [-5.622, 4.87, 8.509], [-5.622, 0.0, 8.509], [-7.028, 2.435, 8.509], [-2.811, 0.0, 8.509], [-4.216, 2.435, 8.509], [-9.839, 2.435, 8.509], [-1.405, 2.435, 8.509], [-2.811, 4.87, 8.509], [-7.028, -0.812, 9.483], [-8.434, 1.623, 9.483], [-4.217, -0.812, 9.483], [-5.623, 1.623, 9.483], [-5.623, -3.246, 9.483], [-2.811, 1.623, 9.483], [-4.217, 4.058, 9.483], [-8.434, -3.246, 9.483], [-1.406, 4.058, 9.483], [-1.406, -0.812, 9.483], [-7.035, -0.824, 11.474], [-8.444, 1.608, 11.48], [-4.219, -0.807, 11.474], [-5.627, 1.621, 11.475], [-5.63, -3.254, 11.47], [-2.818, 1.622, 11.485], [-4.217, 4.066, 11.48], [-8.446, -3.257, 11.487], [-1.409, 4.052, 11.487], [-1.405, -0.814, 11.494], [-7.038, -0.835, 13.479], [-8.452, 1.594, 13.496], [-4.222, -0.797, 13.481], [-5.627, 1.624, 13.483], [-5.633, -3.257, 13.465], [-2.825, 1.631, 13.502], [-4.212, 4.082, 13.505], [-8.457, -3.268, 13.515], [-1.414, 4.05, 13.518], [-1.396, -0.81, 13.536], [-5.63, -1.633, 14.414], [-7.029, 0.788, 14.428], [-2.823, -1.611, 14.461], [-4.228, 0.825, 14.451], [-5.63, 3.255, 14.424], [-1.413, 0.808, 14.47], [-2.822, 3.263, 14.44], [-7.038, -4.098, 14.431], [-8.432, -1.635, 14.457], [-1.419, 5.676, 14.487], [-7.003, -2.513, 15.518], [-8.402, -0.023, 15.529], [-4.241, -2.435, 15.452], [-5.626, -0.007, 15.46], [-7.025, 2.4, 15.464], [-2.872, 0.032, 15.544], [-4.255, 2.464, 15.556], [-8.323, -5.005, 16.048], [-1.361, 2.451, 15.595], [-2.901, 4.954, 15.872], [-5.675, -0.01, 17.392], [-7.921, 2.017, 17.184], [-11.019, -1.566, 17.123], [-10.21, 3.984, 17.178], [-13.281, 0.439, 17.196], [-7.556, 4.708, 17.257], [-8.319, -0.598, 17.321], [-11.368, -4.244, 17.345], [-10.608, 1.178, 17.273], [-5.14, 2.609, 17.266], [-7.619, -2.189, 19.493], [-9.887, -0.268, 19.457], [-4.494, 1.186, 19.533], [-12.093, 1.664, 19.506], [-6.75, 3.144, 19.45], [-6.321, 5.795, 19.542], [-7.238, 0.515, 19.546], [-10.272, -2.946, 19.502], [-9.444, 2.435, 19.519], [-12.515, -1.008, 19.471], [-6.528, -1.056, 21.817], [-8.777, 0.892, 21.817], [-11.87, -2.517, 21.817], [-11.026, 2.839, 21.817], [-5.685, 4.3, 21.817], [-5.263, 6.978, 21.817], [-6.107, 1.622, 21.817], [-9.199, -1.787, 21.817], [-8.356, 3.57, 21.817], [-11.448, 0.161, 21.817], [-5.528, 0.047, 24.124], [-7.777, 1.995, 24.124], [-10.869, -1.414, 24.124], [-10.026, 3.942, 24.124], [-13.118, 0.534, 24.124], [-7.355, 4.673, 24.124], [-8.198, -0.684, 24.124], [-11.291, -4.092, 24.124], [-10.447, 1.264, 24.124], [-5.106, 2.725, 24.124]]}, "structure_relaxed_by_DFT": {"cell_angstrom": [[-1.406, 7.304, 0.0], [-8.434, -4.869, 0.0], [0.0, 0.0, 29.624]], "elements": ["Pt", "Pt", "Pt", "Pt", "Pt", "Pt", "Pt", "Pt", "Pt", "Pt", "O", "O", "O", "O", "O", "O", "O", "O", "O", "O", "Co", "Co", "Co", "Co", "Co", "Co", "Co", "Co", "Co", "Co", "O", "O", "O", "O", "O", "O", "O", "O", "O", "O", "Pt", "Pt", "Pt", "Pt", "Pt", "Pt", "Pt", "Pt", "Pt", "Pt", "O", "O", "O", "O", "O", "O", "O", "O", "O", "O", "Co", "Co", "Co", "Co", "Co", "Co", "Co", "Co", "Co", "Co", "O", "O", "O", "O", "O", "O", "O", "O", "O", "O", "Ti", "Ti", "Ti", "Ti", "Ti", "Al", "Al", "Al", "Al", "Al", "Ti", "Ti", "Ti", "Ti", "Ti", "Al", "Al", "Al", "Al", "Al", "Ti", "Ti", "Ti", "Ti", "Ti", "Al", "Al", "Al", "Al", "Al", "Ti", "Ti", "Ti", "Ti", "Ti", "Al", "Al", "Al", "Al", "Al"], "positions_angstrom": [[-5.621, -1.63, 5.5], [-7.026, 0.805, 5.5], [-4.215, 5.674, 5.5], [-4.215, 0.805, 5.5], [-5.621, 3.24, 5.5], [-1.404, 0.805, 5.5], [-2.809, 3.24, 5.5], [-8.432, 3.24, 5.5], [-8.432, -1.63, 5.5], [-1.404, 5.674, 5.5], [-5.622, -1.623, 7.541], [-7.028, 0.812, 7.541], [-2.811, -1.623, 7.541], [-4.216, 0.812, 7.541], [-5.622, 3.247, 7.541], [-1.405, 0.812, 7.541], [-2.811, 3.247, 7.541], [-7.028, -4.057, 7.541], [-8.433, -1.623, 7.541], [-1.405, 5.682, 7.541], [-7.028, -2.434, 8.509], [-8.433, 0.0, 8.509], [-5.622, 4.87, 8.509], [-5.622, 0.0, 8.509], [-7.028, 2.435, 8.509], [-2.811, 0.0, 8.509], [-4.216, 2.435, 8.509], [-9.839, 2.435, 8.509], [-1.405, 2.435, 8.509], [-2.811, 4.87, 8.509], [-7.028, -0.812, 9.483], [-8.434, 1.623, 9.483], [-4.217, -0.812, 9.483], [-5.623, 1.623, 9.483], [-5.623, -3.246, 9.483], [-2.811, 1.623, 9.483], [-4.217, 4.058, 9.483], [-8.434, -3.246, 9.483], [-1.406, 4.058, 9.483], [-1.406, -0.812, 9.483], [-7.03, -0.826, 11.468], [-8.443, 1.606, 11.473], [-4.211, -0.809, 11.466], [-5.629, 1.62, 11.464], [-5.627, -3.251, 11.462], [-2.825, 1.632, 11.479], [-4.214, 4.067, 11.471], [-8.444, -3.256, 11.479], [-1.405, 4.053, 11.479], [-1.398, -0.809, 11.487], [-7.034, -0.843, 13.462], [-8.456, 1.585, 13.475], [-4.209, -0.803, 13.454], [-5.629, 1.621, 13.453], [-5.636, -3.254, 13.442], [-2.836, 1.645, 13.476], [-4.206, 4.078, 13.472], [-8.453, -3.275, 13.491], [-1.408, 4.055, 13.486], [-1.385, -0.804, 13.516], [-5.624, -1.639, 14.393], [-7.026, 0.786, 14.404], [-2.816, -1.609, 14.435], [-4.23, 0.826, 14.424], [-5.629, 3.252, 14.393], [-1.415, 0.812, 14.448], [-2.822, 3.27, 14.408], [-7.036, -4.104, 14.399], [-8.432, -1.647, 14.436], [-1.412, 5.67, 14.473], [-6.995, -2.548, 15.533], [-8.405, -0.039, 15.52], [-4.23, -2.44, 15.42], [-5.616, -0.012, 15.414], [-7.022, 2.408, 15.409], [-2.872, 0.037, 15.532], [-4.257, 2.474, 15.546], [-8.29, -5.052, 16.026], [-1.381, 2.448, 15.555], [-2.872, 4.942, 15.801], [-5.704, -0.007, 17.309], [-7.879, 1.971, 17.124], [-11.007, -1.564, 17.11], [-10.218, 3.965, 17.11], [-13.276, 0.437, 17.143], [-7.541, 4.684, 17.222], [-8.34, -0.622, 17.306], [-11.373, -4.243, 17.314], [-10.603, 1.163, 17.23], [-5.131, 2.611, 17.235], [-7.633, -2.189, 19.428], [-9.901, -0.269, 19.422], [-4.493, 1.188, 19.462], [-12.094, 1.659, 19.465], [-6.769, 3.146, 19.384], [-6.339, 5.789, 19.481], [-7.254, 0.501, 19.498], [-10.281, -2.968, 19.456], [-9.453, 2.418, 19.461], [-12.54, -1.022, 19.432], [-6.517, -1.034, 21.756], [-8.766, 0.914, 21.756], [-11.859, -2.494, 21.756], [-11.016, 2.862, 21.756], [-5.674, 4.323, 21.756], [-5.252, 7.001, 21.756], [-6.096, 1.644, 21.756], [-9.188, -1.764, 21.756], [-8.345, 3.592, 21.756], [-11.437, 0.184, 21.756], [-5.516, 0.069, 24.064], [-7.766, 2.017, 24.064], [-10.858, -1.391, 24.064], [-10.015, 3.965, 24.064], [-13.107, 0.556, 24.064], [-7.344, 4.695, 24.064], [-8.187, -0.661, 24.064], [-11.28, -4.07, 24.064], [-10.436, 1.287, 24.064], [-5.095, 2.748, 24.064]]}, "work_of_adhesion_is_capped": "The calculated work to part is larger than the metal's own work of cohesion, so the work of adhesion is the latter. The work to part is the interface's, and a margin of under about 0.1 J/m² doesn't settle which would break first.", "notes_on_the_results": {"known_limit": "There is no Hubbard U, and no spin unless the metal is a magnet, so the oxide's metal ions at the cut face may be poorly described. ", "warnings": ["The ceramic's top, from which the height is taken, is at its highest O, and 0.67 Å above the bare face's. Of the atoms in its outer 1 Å, 7 of 10 O have risen by 0.16 to 0.67 Å. The rest have kept their heights within 0.1 Å.", "By PET-MAD's energies of known phases, these two would react, by 1.17 eV an atom. This is their contact before any new phase has grown."]}, "run_times": ["search of a film's placings with PET-MAD (120 atoms): 55 s on 16 vCPUs (Intel Xeon).", "r²SCAN+rVV10 relaxation of a slab, 5 runs (40 to 120 atoms): 62 to 1,139 s each on 16 vCPUs (AMD EPYC, Intel Xeon)."]}